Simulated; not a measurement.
{"formula": "HfSi", "space_group": "Pnma", "property": "relaxed structure and ground state", "method": {"name": "AM05", "program": "VASP 6.6.1", "in_general": "The crystal is relaxed with density functional theory in VASP, a plane-wave PAW code, using AM05, a GGA functional, with spin. DFT starts from a learned potential's guess (PET-MAD or PET-OMat) where that lies near the starting structure, and from the starting structure too where the guess goes far. A few collinear magnetic orders are tried wherever a moment survives, and the relaxation keeps the starting symmetry unless such an order lowers it. All this is at 0 K, for perfectly ordered crystals, without zero-point energy, spin–orbit coupling, a Hubbard U or long-range dispersion forces. VASP gives the energies, forces and stresses, and our own optimiser moves the atoms and the cell, with the stress corrected for the finite cutoff."}, "structure": {"cell": {"a": 6.816, "b": 3.755, "c": 5.2}, "sites": [["Hf", "4c", 0.1754, 0.25, 0.1261], ["Si", "4c", 0.0429, 0.25, 0.6396]], "relaxed_in": "AM05", "starting_structure": "a measured one from the Crystallography Open Database", "before_relaxation": {"space_group": "Pnma", "cell": {"a": 6.889, "b": 3.772, "c": 5.223}, "sites": [["Hf", "4c", 0.178, 0.25, 0.124], ["Si", "4c", 0.04, 0.25, 0.63]]}}, "values": {"volume_Å3_per_atom": 16.64, "density_g_per_cm3": 10.31, "formation_energy_eV_per_atom": -0.926, "band_gap_eV": 0.0, "magnetic_order": "none"}, "measured": ["Measured at an unlisted temperature: a = 6.889 Å, b = 3.772 Å and c = 5.223 Å (Russian Metallurgy, page 128, 1969; COD 1538648). The relaxed volume is 1.9% smaller. In the measured cell, the relaxed fractional coordinates put every atom within 0.06 Å of its measured place."], "notes_on_the_results": {"notes": ["Relaxed HfSi: space group Pnma, 8 atoms in the primitive cell, 16.64 Å³ per atom, 10.31 g/cm³", "Neighbours: Hf has 7 Si (5 at 2.69, 1 at 2.82 and 1 at 2.86 Å) and 8 Hf (2 at 3.31, 4 at 3.36 and 2 at 3.64 Å). Si has 2 Si at 2.44 Å and 7 Hf (5 at 2.69, 1 at 2.82 and 1 at 2.86 Å).", "Formation energy: −0.926 eV per atom, from hcp Hf (space group P6_3/mmc) and Si (space group Fd-3m).", "Magnetism: no moments. No lower state came from starting with parallel spins.", "Band gap (AM05): none, as the valence and conduction bands overlap, by at least 0.59 eV. The density of states at the Fermi level, averaged over about 0.1 eV, is 0.20 per eV per atom."]}, "run_times": {"this_calculation": ["VASP, AM05 single point, 4 runs (8 atoms): from 23 s (200 k-points, light settings) to 44 s (200 k-points, spin-polarised, light settings) on 16 vCPUs (AMD EPYC), summing to 2.2 min.", "The learned potential PET-OMat, finite-difference Hessian to precondition DFT's relaxation, 2 runs (8 atoms): 8 s each on 4 vCPUs (Intel Xeon).", "VASP, AM05 relaxation, 2 runs (8 atoms): 96 s (144 k-points, 4 steps) and 2.0 min (360 k-points, 3 steps) on 16 vCPUs.", "VASP, AM05 single point with band energies (8 atoms, 360 k-points, bands at 804 k-points): 3.0 min on 16 vCPUs (AMD EPYC).", "Together these used 2.4 vCPU-hours."]}}